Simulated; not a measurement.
{"formula": "Co3SnO8", "space_group": "P6_3mc", "property": "effective masses", "method": {"name": "r²SCAN+U without spin–orbit coupling or phonons, as the bare bands' conductivity masses, averaged over each edge's carriers at 300 K", "program": "The DFT code and BoltzTraP2 26.3.1"}, "notes": ["A carrier's mass is the harmonic mean over directions.", "The distance to the next band is the least at one k-point, among the states within 0.1 eV of the edge.", "A density-of-states mass is that of one band with both spins which would hold as many carriers.", "Spin–orbit coupling on its heavy atoms can change the masses markedly.", "The moments are held in their order, which a real crystal may have lost at 300 K. Another order, even of nearly the same energy, can halve or double a heavy mass.", "Values are capped at 50 mₑ. A heavier mass is only rough, and the interpolation's noise can make it far too light.", "These masses can depend strongly on the U, and with the same U two codes differed by a quarter in one of our tests. Real carriers in such a crystal may hop as small polarons, which are left out.", "The remaining notes are on the crystal's structure and ground state.", "In our tests on oxides, the gap in r²SCAN with a U missed measured ones by 0.5 eV on average, and was about as often too wide as too narrow.", "r²SCAN+U can choose the wrong magnetic order, or give one to a crystal that really has none."], "caution": "Some of these results are doubtful; see the notes after them.", "values": {"electron_mass_mₑ": 7.3, "electron_masses_by_direction_mₑ": {"in the ab plane": 5.0, "along c": "over 50"}, "electron_density_of_states_mass_mₑ": 11, "effective_density_of_conduction_states_at_300_K_per_cm3": 9.3e+20, "conduction_bottom_at": "H", "distance_to_the_next_conduction_band_of_its_spin_eV": 0.0, "distance_to_the_conduction_bottom_of_the_other_spin_eV": 0.12, "hole_mass_mₑ": 7.0, "hole_masses_by_direction_mₑ": {"in the ab plane": 5.6, "along c": 14}, "hole_density_of_states_mass_mₑ": 8.9, "effective_density_of_valence_states_at_300_K_per_cm3": 6.6e+20, "valence_top_at": "K", "distance_to_the_next_valence_band_of_its_spin_eV": 0.0, "distance_to_the_valence_top_of_the_other_spin_eV": 0.01}, "structure": {"cell": {"a": 5.61, "c": 9.236}, "sites": [["Co", "6c", 0.1675, 0.8325, 0], ["Sn", "2b", "1/3", "2/3", 0.2785], ["O", "2a", 0, 0, 0.105], ["O", "2b", "1/3", "2/3", 0.8937], ["O", "6c", 0.1571, 0.8429, 0.3959], ["O", "6c", 0.4838, 0.5162, 0.1129]], "relaxed_in": "r²SCAN+U (U = 2.3 eV on Co)", "starting_structure": "a calculated one from the Alexandria database"}, "ground_state": {"method": "r²SCAN+U", "program": "dft", "energy_above_hull_meV_per_atom": 187, "magnetic_order": "ferromagnetic", "kind_of_order_is_decided_in_this_method": false}, "notes_on_the_results": {"notes": ["The conduction band comes within 0.02 eV of its bottom at K too.", "Electrons, whose edge lies at H: 4.96 mₑ in the ab plane and 190 along c, with a harmonic mean of 7.34. Their band comes within 0.02 eV of that edge at K, where the gap counts as direct. Their density-of-states mass, that of one band with both spins which would hold as many carriers as all their valleys do, is 11.1 mₑ. Two bands of one spin meet at the edge, to within 5 meV. The other spin's edge lies about 0.12 eV higher.", "HSE06 puts a band edge in another valley, so the masses may differ from these.", "The gap of these bands, 1.46 eV, is well under HSE06's, 2.54, but HSE06 can overstate the gaps of such compounds, so either may be the nearer.", "The remaining notes are on the crystal's structure and ground state.", "The magnetic order is undecided, since the lowest states are too close to rank with confidence."], "on_the_method": {"known_error": "We have no test on magnets or on bands as narrow as its electrons' and holes', whose masses depend strongly on the functional and the U, and whose real carriers often hop as small polarons."}}, "run_times": {"this_property": ["r²SCAN+U single point with band energies, 4 runs (24 atoms, 192 k-points, spin-polarised): from 23 s (bands at 30 k-points) to 2.7 min (bands at 320 k-points) on 16 vCPUs (AMD EPYC), summing to 6.4 min.", "BoltzTraP2, band interpolation and Boltzmann transport (24 atoms, 20 bands, 119 irreducible k-points): 8 s on 4 vCPUs (AMD EPYC).", "Together these used 1.7 vCPU-hours."]}}